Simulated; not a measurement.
{"formula": "Ti2GaN", "space_group": "P6_3/mmc", "property": "vacancy", "of": {"defect": "Ti vacancy", "charge": 0}, "method": {"name": "r²SCAN supercell, relaxed in a fixed cell", "program": "dft", "known_error": "In 25 pure metals the vacancy's energy was 0.3 eV from the measured one on average and up to 1.1 eV off; no alloy or metallic compound was checked, and of magnetic compounds only two oxides, whose O vacancies were 0.3 and 0.9 eV too high."}, "notes": ["It is in a supercell of 96 atoms that repeats every 10.4 Å.", "In the compound the chemical potential of Ti is at most its element's, and wherever it is lower, the vacancy costs less by as much."], "values": {"formation_energy_with_its_atom_put_in_its_element_eV": 3.28, "the_same_with_no_atom_moved_eV": 3.72, "element_as": "ω-Ti (space group P6/mmm, lower in r²SCAN than its usual form)", "change_of_net_moment_muB": 0.0}, "structure": {"cell": {"a": 2.997, "c": 13.263}, "sites": [["Ti", "4f", "1/3", "2/3", 0.5869], ["Ga", "2c", "1/3", "2/3", 0.25], ["N", "2a", 0, 0, 0]], "relaxed_in": "r²SCAN", "starting_structure": "a calculated one from the Materials Project"}, "ground_state": {"method": "r²SCAN", "program": "dft", "energy_above_hull_meV_per_atom": 0, "magnetic_order": "none"}, "notes_on_the_results": {"notes": ["Relaxing moves the nearest atoms: 3 N by 0.07 Å outwards on average.", "A learned potential (PET-OMat) gave DFT its first guess, and found no other low minimum by pushing the atoms around this vacancy."]}, "run_times": {"this_property": ["The learned potential PET-OMat, relaxations of a supercell with a vacancy (95 atoms, 1 defect position): 36 s on 16 vCPUs (Intel Xeon).", "r²SCAN relaxation in a fixed cell, 2 runs (18 k-points, 4 steps): 4.7 min (95 atoms) and 6.6 min (96 atoms) on 16 vCPUs (AMD EPYC).", "r²SCAN single point, 4 runs (95 atoms): from 72 s (18 k-points) to 6.9 min (180 k-points) on 16 vCPUs (AMD EPYC), summing to 17 min.", "r²SCAN single point, 2 runs (8 atoms): 5 s (216 k-points) and 20 s (2,160 k-points) on 4 vCPUs.", "Together these used 7.8 vCPU-hours.", "Its runs, timed or not, include those on the perfect crystal, but not any shared ones behind its element's energy."]}}